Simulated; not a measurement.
{"formula": "ZnInAlF6", "space_group": "Imma", "property": "infrared spectrum", "method": {"name": "r²SCAN, from the harmonic vibrations at Γ and the Born charges", "program": "dft", "known_error": "In our tests of r²SCAN on 200 measured infrared and Raman lines of 41 crystals, half of the frequencies were within 1.6% and nine in ten within 7%, soft ones worst, but no intensity was compared with a measurement."}, "notes": ["By symmetry, the optical modes are 6Ag + 3B1g + 6B2g + 6B3g, seen in Raman spectra alone; 9B1u + 8B2u + 8B3u, seen in infrared spectra alone; and 5Au, seen in neither.", "Only a few kinds of bond are examined in naming a mode's motion, so it may also stretch others.", "The lines are at their harmonic, transverse frequencies, and a negative one is imaginary. Stability away from Γ wasn't calculated. Intensities are areas, averaged over directions and for a mole of the formula as it's written. A relative one has the largest as 100, and is null where symmetry forbids the line. Brackets give the direction of the field that is absorbed. Only the main shares of the kinetic energy are given.", "The remaining notes are on the crystal's structure and ground state.", "The gap of a halide in r²SCAN is typically 25 to 35% too narrow, by our tests."], "caution": "Some of these results are doubtful; see the notes after them.", "values": {"infrared_active_lines": 25, "strongest_line_cm-1": null, "as_calculated_for_the_unstable_structure": {"strongest_line_cm-1": 614, "its_intensity_km_per_mol": 496, "total_intensity_km_per_mol": 2700, "highest_polar_longitudinal_frequency_cm-1": 688, "lines": [{"frequency_cm-1": -27, "symmetry": "B3u (∥ a)", "relative_intensity": 10, "raman_active": false, "kinetic_energy": "In 64%, F 24%"}, {"frequency_cm-1": -11, "symmetry": "B3g", "relative_intensity": null, "raman_active": true, "kinetic_energy": "In 96%"}, {"frequency_cm-1": 11, "symmetry": "B2u (∥ b)", "relative_intensity": 12, "raman_active": false, "kinetic_energy": "In 63%, F 25%"}, {"frequency_cm-1": 42, "symmetry": "B2g", "relative_intensity": null, "raman_active": true, "kinetic_energy": "In 99%"}, {"frequency_cm-1": 43, "symmetry": "B1u (∥ c)", "relative_intensity": 9, "raman_active": false, "kinetic_energy": "In 57%, F 28%"}, {"frequency_cm-1": 53, "symmetry": "Ag", "relative_intensity": null, "raman_active": true, "kinetic_energy": "In 98%"}, {"frequency_cm-1": 81, "symmetry": "B3g", "relative_intensity": null, "raman_active": true, "kinetic_energy": "F 96%"}, {"frequency_cm-1": 91, "symmetry": "B1g", "relative_intensity": null, "raman_active": true, "kinetic_energy": "F 100%"}, {"frequency_cm-1": 126, "symmetry": "B2u (∥ b)", "relative_intensity": 12, "raman_active": false, "kinetic_energy": "Zn 61%, F 32%"}, {"frequency_cm-1": 130, "symmetry": "B3u (∥ a)", "relative_intensity": 0, "raman_active": false, "kinetic_energy": "F 71%, Al 16%"}, {"frequency_cm-1": 131, "symmetry": "Au", "relative_intensity": null, "raman_active": false, "kinetic_energy": "Zn 62%, F 38%"}, {"frequency_cm-1": 137, "symmetry": "Au", "relative_intensity": null, "raman_active": false, "kinetic_energy": "F 79%, Al 16%"}, {"frequency_cm-1": 140, "symmetry": "B2g", "relative_intensity": null, "raman_active": true, "kinetic_energy": "F 99%"}, {"frequency_cm-1": 149, "symmetry": "B3g", "relative_intensity": null, "raman_active": true, "kinetic_energy": "F 100%"}, {"frequency_cm-1": 150, "symmetry": "B1u (∥ c)", "relative_intensity": 0, "raman_active": false, "kinetic_energy": "F 65%, Zn 25%"}, {"frequency_cm-1": 157, "symmetry": "B2u (∥ b)", "relative_intensity": 13, "raman_active": false, "kinetic_energy": "Zn 77%, F 22%"}, {"frequency_cm-1": 163, "symmetry": "Ag", "relative_intensity": null, "raman_active": true, "kinetic_energy": "F 99%"}, {"frequency_cm-1": 179, "symmetry": "B3u (∥ a)", "relative_intensity": 11, "raman_active": false, "kinetic_energy": "F 76%, Zn 18%"}, {"frequency_cm-1": 183, "symmetry": "B1u (∥ c)", "relative_intensity": 30, "raman_active": false, "kinetic_energy": "Zn 65%, F 32%"}, {"frequency_cm-1": 205, "symmetry": "B2u (∥ b)", "relative_intensity": 4, "raman_active": false, "kinetic_energy": "F 95%"}, {"frequency_cm-1": 221, "symmetry": "Ag", "relative_intensity": null, "raman_active": true, "kinetic_energy": "F 99%"}, {"frequency_cm-1": 223, "symmetry": "B2g", "relative_intensity": null, "raman_active": true, "kinetic_energy": "F 100%"}, {"frequency_cm-1": 226, "symmetry": "Au", "relative_intensity": null, "raman_active": false, "kinetic_energy": "F 75%, Zn 20%"}, {"frequency_cm-1": 233, "symmetry": "B1g", "relative_intensity": null, "raman_active": true, "kinetic_energy": "F 100%"}, {"frequency_cm-1": 247, "symmetry": "B3u (∥ a)", "relative_intensity": 4, "raman_active": false, "kinetic_energy": "F 62%, Zn 24%"}, {"frequency_cm-1": 251, "symmetry": "B1u (∥ c)", "relative_intensity": 0, "raman_active": false, "kinetic_energy": "F 91%"}, {"frequency_cm-1": 268, "symmetry": "B2u (∥ b)", "relative_intensity": 1, "raman_active": false, "kinetic_energy": "F 93%"}, {"frequency_cm-1": 283, "symmetry": "B1u (∥ c)", "relative_intensity": 46, "raman_active": false, "kinetic_energy": "Zn 55%, F 44%"}, {"frequency_cm-1": 312, "symmetry": "B2g", "relative_intensity": null, "raman_active": true, "kinetic_energy": "F 100%"}, {"frequency_cm-1": 314, "symmetry": "B3u (∥ a)", "relative_intensity": 47, "raman_active": false, "kinetic_energy": "F 56%, Al 43%"}, {"frequency_cm-1": 320, "symmetry": "Ag", "relative_intensity": null, "raman_active": true, "kinetic_energy": "F 100%"}, {"frequency_cm-1": 326, "symmetry": "B3g", "relative_intensity": null, "raman_active": true, "kinetic_energy": "F 100%"}, {"frequency_cm-1": 334, "symmetry": "B1u (∥ c)", "relative_intensity": 3, "raman_active": false, "kinetic_energy": "F 86%"}, {"frequency_cm-1": 347, "symmetry": "B3g", "relative_intensity": null, "raman_active": true, "kinetic_energy": "F 100%"}, {"frequency_cm-1": 379, "symmetry": "Ag", "relative_intensity": null, "raman_active": true, "kinetic_energy": "F 100%"}, {"frequency_cm-1": 383, "symmetry": "B3u (∥ a)", "relative_intensity": 48, "raman_active": false, "kinetic_energy": "F 47%, Al 37%, Zn 16%"}, {"frequency_cm-1": 402, "symmetry": "B2u (∥ b)", "relative_intensity": 21, "raman_active": false, "kinetic_energy": "F 89%"}, {"frequency_cm-1": 410, "symmetry": "B1g", "relative_intensity": null, "raman_active": true, "kinetic_energy": "F 100%", "motion": "stretches Al–F"}, {"frequency_cm-1": 413, "symmetry": "B1u (∥ c)", "relative_intensity": 0, "raman_active": false, "kinetic_energy": "F 65%, Al 25%"}, {"frequency_cm-1": 428, "symmetry": "Au", "relative_intensity": null, "raman_active": false, "kinetic_energy": "F 57%, Al 30%"}, {"frequency_cm-1": 437, "symmetry": "B2g", "relative_intensity": null, "raman_active": true, "kinetic_energy": "F 100%", "motion": "stretches Al–F"}, {"frequency_cm-1": 441, "symmetry": "B2u (∥ b)", "relative_intensity": 24, "raman_active": false, "kinetic_energy": "F 62%, Al 28%"}, {"frequency_cm-1": 529, "symmetry": "B3g", "relative_intensity": null, "raman_active": true, "kinetic_energy": "F 100%"}, {"frequency_cm-1": 567, "symmetry": "B1u (∥ c)", "relative_intensity": 19, "raman_active": false, "kinetic_energy": "Al 89%", "motion": "stretches Al–F"}, {"frequency_cm-1": 588, "symmetry": "Ag", "relative_intensity": null, "raman_active": true, "kinetic_energy": "F 100%", "motion": "stretches Al–F"}, {"frequency_cm-1": 609, "symmetry": "B3u (∥ a)", "relative_intensity": 52, "raman_active": false, "kinetic_energy": "F 71%, Al 29%", "motion": "stretches Al–F"}, {"frequency_cm-1": 610, "symmetry": "B1u (∥ c)", "relative_intensity": 78, "raman_active": false, "kinetic_energy": "Al 57%, F 42%", "motion": "stretches Al–F"}, {"frequency_cm-1": 614, "symmetry": "B2u (∥ b)", "relative_intensity": 100, "raman_active": false, "kinetic_energy": "Al 53%, F 47%", "motion": "stretches Al–F"}, {"frequency_cm-1": 622, "symmetry": "B3u (∥ a)", "relative_intensity": 0, "raman_active": false, "kinetic_energy": "F 57%, Al 43%", "motion": "stretches Al–F"}, {"frequency_cm-1": 627, "symmetry": "B2g", "relative_intensity": null, "raman_active": true, "kinetic_energy": "F 100%", "motion": "stretches Al–F"}, {"frequency_cm-1": 629, "symmetry": "Au", "relative_intensity": null, "raman_active": false, "kinetic_energy": "F 51%, Al 49%", "motion": "stretches Al–F"}]}}, "structure": {"cell": {"a": 7.051, "b": 7.157, "c": 10.034}, "sites": [["Zn", "4a", 0, 0, 0], ["In", "4e", 0, 0.25, 0.6594], ["Al", "4c", 0.25, 0.25, 0.25], ["F", "4e", 0, 0.25, 0.2958], ["F", "4e", 0, 0.25, 0.9063], ["F", "16j", 0.2085, 0.0708, 0.1286]], "relaxed_in": "r²SCAN", "starting_structure": "a calculated one from the Alexandria database"}, "ground_state": {"method": "r²SCAN", "program": "dft", "energy_above_hull_meV_per_atom": 15, "magnetic_order": "none"}, "notes_on_the_results": {"notes": ["No line or strength counts as a value, since the structure is unstable.", "The Born charges, as means over directions and each element's atoms, are 2.35 for Zn, 1.67 for In, 3.06 for Al and −1.18 for F. A line's dipole needn't follow from the mean Born charges, since their principal values run from −1.74 to −0.82 for F.", "An imaginary frequency means that in r²SCAN the crystal would distort along that vibration. Moving the atoms along the vibration at 27i cm⁻¹ would lower the space group to Ima2."]}, "run_times": {"this_property": ["r²SCAN DFPT Γ-point phonons, permittivity and Born charges with their ground state (18 atoms, 48 k-points, further k-points of its own for the field's response): 43 s on 16 vCPUs (Intel Xeon)."]}}